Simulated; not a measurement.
{"formula": "Al2O3", "space_group": "C2/m", "property": "quasiparticle band gap", "method": {"name": "G₀W₀ from r²SCAN, without phonons or spin–orbit coupling", "program": "dft", "known_error": "In our tests on 11 crystals to which it gave over 7 eV, G₀W₀ from r²SCAN missed the measured band gap by 0.45 eV on average and by up to 0.9, and was too wide in all five oxides and too narrow in three of four fluorides."}, "notes": ["Excitons absorb light below this gap: by some tens of meV in a covalent semiconductor, by up to several tenths of an eV in an oxide, and by 1 to 4 eV where molecular ions or separate groups, such as NO₂⁻ or VO₄³⁻, hold them.", "The DFT code gives the quasiparticle levels, and our own scripts extrapolate them in plane waves and k-points and interpolate them onto a denser mesh of k-points.", "Coordinates of k are in the reciprocal axes of the conventional cell.", "The remaining notes are on the crystal's structure and ground state.", "A crystal with this formula and space group has been made, but this one began from another, predicted structure, and needn't have the same arrangement of atoms."], "caution": "Some of these results are doubtful; see the notes after them.", "structure": {"cell": {"a": 9.738, "b": 3.261, "c": 7.147, "beta": 104.64}, "sites": [["Al", "4i", 0.115, 0, 0.4313], ["Al", "4i", 0.238, 0, 0.8433], ["O", "4i", 0.0734, 0, 0.6664], ["O", "4i", 0.1923, 0, 0.0869], ["O", "4i", 0.3242, 0, 0.6234]], "relaxed_in": "r²SCAN", "starting_structure": "a calculated one from the Alexandria database"}, "values": {"band_gap_eV": 8.19, "gap_type": "direct, or nearly so", "valence_top_at": "Γ", "conduction_bottom_at": "Γ", "least_direct_gap_eV": 8.19, "numerical_error_eV": 0.1, "quasiparticle_weight_at_valence_top": 0.81, "quasiparticle_weight_at_conduction_bottom": 0.87, "gap_between_the_same_states_in_r²SCAN_eV": 5.52, "gap_between_the_same_states_with_bare_exchange_eV": 14.9}, "measured": ["Measured: band gap 7.4 eV (θ).", "Measured on Al2O3 (α, R-3c): band gap 8.7 eV (single crystal).", "Measured on Al2O3 (α, R-3c): band gap 8.8 eV (300 K)."], "ground_state": {"method": "r²SCAN", "program": "dft", "energy_above_hull_meV_per_atom": 88, "band_gap_eV": 5.52, "magnetic_order": "none"}, "notes_on_the_results": {"notes": ["Other k-points, in another valley or along a flat band, lie so near an edge in energy that whether the gap is direct is too close to tell. Taken at face value, the valence band is 0.03 eV lower at a point near k = (0.67, 0, 0) than at Γ.", "On 48 k-points, with the screening and the empty bands cut off at 100 eV, G₀W₀'s gap is an unconverged 7.57 eV. Extrapolating the mesh, from 24 and 48 points, changes that by −0.01 eV. Extrapolating the basis, by runs with harder PAW files and cutoffs of up to 260 eV on a coarser mesh, and by a remainder that is fitted to higher cutoffs in small cells, changes it by +0.63 eV. The numerical error is about ±0.10 eV, mostly from the basis.", "Leaving out phonons usually makes so wide a gap wider than the real one, but G₀W₀ itself can fall short here, and the two errors then partly cancel: against measured gaps with the phonons' narrowing removed, G₀W₀ from r²SCAN was 0.3 eV too narrow in MgO and 0.9 in LiF.", "The remaining notes are on the crystal's structure and ground state.", "The crystal lies 88 meV per atom above another structure of this formula, a measured one (COD 2300448) in space group R-3c."]}, "run_times": {"this_property": ["G₀W₀@r²SCAN quasiparticle energies with their ground state, 5 runs (10 atoms): from 9 s (12 k-points, 273 bands, 100 eV screening cutoff) to 42 s (12 k-points, 568 bands, 165 eV screening cutoff) on 4 vCPUs (Intel Xeon), summing to 2.3 min.", "G₀W₀@r²SCAN quasiparticle energies with their ground state (10 atoms, 12 k-points, 1,085 bands, 260 eV screening cutoff): 26 s on 16 vCPUs (Intel Xeon).", "r²SCAN single point with band energies (10 atoms, 108 k-points, bands at 13 k-points): 7 s on 4 vCPUs (Intel Xeon).", "Together these used 17 vCPU-minutes."]}}